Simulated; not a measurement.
{"material": "amorphous Ge₂₅Se₆₃Te₁₂", "family": "infrared chalcogenide glasses", "design": {"base": "Se", "second": "Te", "second_percent": 12, "third": "Ge", "third_percent": 25, "fourth": null, "fourth_percent": 0}, "nominal_atomic_percent": {"Ge": 25.0, "Se": 63.0, "Te": 12.0}, "method": "One cell of this glass, which learned potentials quenched from the melt and DFT then relaxed. One cell's values scatter about the glass's. The melts were cooled under a load, which was chosen to bring six trial glasses near their measured densities. So fast a quench leaves more disorder than a real glass has, and the composition may really crystallise or unmix. VASP then calculated the cells in r²SCAN+rVV10 at one k-point, without spin. A cell counts as relaxed if no force is over 0.15 eV/Å. A learned potential proposes how the ions follow a strain or a field, and directions in which it slides are pinned. That can leave one cell's modulus a fifth too high. The moduli are Voigt's averages, an upper bound. Neighbours are counted within 0.4 Å of the sum of their covalent radii but not across four-membered rings, and their means are over the atoms. The mean bond length averages each kind of bond's median. The formation energy is from the elements' crystals and molecules, whose runs had their own cutoff and k-meshes, with no correction. The electrons' responses are plain r²SCAN's. The spectrum is of independent electrons on a finer mesh, with the empty bands raised by HSE06's shift. Tauc's line is fitted where α is 100,000 to 400,000 per cm. The index is at 1550 nm, from that spectrum alone. The index leaves out the defects' absorption, below the Tauc gap or under 0.25 eV in r²SCAN. A nearly gapless cell's index can be a fifth from the others'.", "check_against_measurements": {"summary": "Against measurements on chalcogenide films and glasses, this method's mean error, and its root-mean-square error in a change, were: density 3% low and 4% (32 cases, and 1 with no value); Young's modulus 14% low and 20% (32 cases); index 7% high and 11% (18 cases); dielectric constant κ 4% high and 24% (8 cases, and 2 with no value); Tauc gap 22% low and 29% (27 cases). Over amorphous materials of all sorts, they were 1% high and 2% for 50 bond lengths, and 1% high and 13% for 53 coordination numbers. Between like materials the Tauc gap did no better than predicting no change. There were too few cases to judge dielectric constant κ. No formation energy or thermal conductivity was compared.", "properties": {"density": {"bar": "met", "least_change_taken_as_resolved": "10%"}, "Young's modulus": {"bar": "missed, with an error in a change of 20%, against a bar of 13% and 44% for predicting no change", "least_change_taken_as_resolved": "22%"}, "refractive index": {"bar": "missed, with an error in a change of 11%, against a bar of 3.5% and 22% for predicting no change", "least_change_taken_as_resolved": "13%"}, "mean bond length": {"bar": "missed, with an error in a change of 2.7% among films, against a bar of 2% and 22% for predicting no change", "least_change_taken_as_resolved": "4%"}, "mean coordination number": {"bar": "missed, with an error in a change of 13% (15% among films), against a bar of 10% and 69% for predicting no change", "least_change_taken_as_resolved": "17%"}}, "failed": {"Tauc gap, between like materials": "an error in a change of 29%, against a bar of 9% and 24% for predicting no change"}}, "atoms_in_the_cell": {"Ge": 25, "Se": 63, "Te": 12}, "density_g_per_cm3": 4.262, "youngs_modulus_gpa": 9.918, "mean_coordination": 2.5, "mean_bond_length_angstrom": 2.412, "formation_energy_ev_per_atom": -0.143, "bulk_modulus_gpa": 9.882, "shear_modulus_gpa": 3.721, "failures": [], "structure_from_the_learned_potential": {"cubic_cell_side_angstrom": 14.775, "positions_angstrom": {"Ge": [[2.259, 10.13, 5.423], [6.854, 4.07, 5.093], [12.307, 3.52, 10.517], [1.076, 7.323, 4.991], [7.668, 7.749, 2.164], [10.901, 5.558, 12.28], [8.097, 0.287, 14.238], [13.941, 14.413, 1.425], [3.724, 6.863, 12.859], [2.619, 3.338, 13.057], [4.202, 2.789, 9.681], [9.361, 6.936, 14.514], [2.698, 11.479, 13.797], [13.301, 10.652, 9.896], [6.883, 6.532, 7.624], [1.517, 1.709, 6.058], [10.708, 11.325, 12.142], [1.258, 8.792, 11.184], [3.191, 13.219, 6.791], [13.98, 10.665, 13.333], [6.89, 1.755, 2.456], [4.577, 8.647, 0.432], [8.478, 13.257, 11.181], [13.228, 1.465, 6.195], [1.783, 0.182, 14.715]], "Se": [[10.844, 13.52, 11.164], [12.967, 12.414, 2.364], [2.937, 0.065, 5.097], [2.881, 8.028, 6.359], [0.132, 0.863, 7.8], [10.435, 14.638, 14.2], [0.1, 9.04, 9.124], [5.631, 3.652, 3.116], [6.519, 8.845, 7.446], [14.33, 8.383, 12.772], [4.979, 0.949, 8.422], [14.333, 0.054, 13.876], [11.81, 10.989, 14.232], [7.578, 13.036, 9.008], [3.388, 14.071, 8.99], [12.762, 12.173, 8.179], [12.488, 5.329, 3.047], [1.664, 5.72, 3.33], [7.382, 2.032, 6.136], [9.83, 9.971, 7.179], [8.656, 6.315, 12.347], [8.823, 8.38, 4.132], [1.408, 14.335, 2.19], [14.182, 12.159, 11.501], [12.036, 5.883, 10.242], [2.613, 4.211, 8.56], [10.533, 0.14, 1.81], [14.582, 2.918, 10.63], [3.121, 1.659, 11.46], [7.471, 13.354, 1.027], [7.511, 2.417, 0.252], [2.449, 7.74, 14.668], [11.928, 14.346, 5.577], [7.197, 0.249, 12.056], [2.985, 3.572, 6.371], [2.633, 6.919, 10.763], [5.391, 5.651, 6.04], [8.37, 5.605, 1.436], [6.293, 6.051, 9.874], [11.147, 3.217, 12.563], [2.766, 2.281, 0.387], [11.295, 9.59, 10.649], [14.607, 2.385, 4.52], [4.473, 11.003, 0.533], [5.095, 11.994, 6.062], [2.861, 10.532, 11.612], [3.931, 11.261, 4.161], [3.311, 13.739, 13.377], [11.703, 6.744, 14.194], [5.332, 7.844, 2.527], [8.585, 9.083, 0.413], [8.908, 5.339, 4.89], [14.15, 6.435, 6.404], [11.726, 3.154, 6.938], [12.464, 1.421, 2.113], [0.719, 11.2, 0.288], [9.073, 5.656, 7.214], [8.363, 11.303, 12.551], [4.552, 4.705, 13.183], [11.064, 2.195, 8.971], [1.485, 11.63, 7.107], [0.51, 9.419, 3.992], [5.743, 8.067, 13.216]], "Te": [[8.884, 1.415, 4.114], [12.156, 7.006, 4.953], [6.679, 3.555, 9.887], [8.73, 11.843, 5.843], [5.581, 11.639, 9.855], [13.915, 13.034, 4.619], [14.494, 6.232, 1.764], [12.242, 10.3, 6.535], [7.026, 9.329, 9.933], [9.318, 10.811, 3.38], [5.474, 14.363, 2.232], [0.178, 4.219, 12.839]]}}, "structure_relaxed_by_dft": {"cubic_cell_side_angstrom": 14.801, "positions_angstrom": {"Ge": [[2.332, 10.133, 5.401], [6.785, 4.097, 5.054], [12.367, 3.499, 10.526], [1.145, 7.313, 5.019], [7.736, 7.776, 2.196], [10.91, 5.554, 12.263], [8.065, 0.264, 14.259], [13.88, 14.492, 1.431], [3.736, 6.867, 12.944], [2.615, 3.327, 13.133], [4.069, 2.835, 9.669], [9.345, 6.938, 14.506], [2.668, 11.478, 13.893], [13.376, 10.67, 9.955], [6.836, 6.566, 7.565], [1.586, 1.721, 5.998], [10.744, 11.362, 12.163], [1.257, 8.809, 11.291], [3.201, 13.269, 6.78], [13.986, 10.688, 13.412], [6.812, 1.755, 2.432], [4.605, 8.653, 0.5], [8.514, 13.306, 11.164], [13.325, 1.578, 6.133], [1.752, 0.159, 0.002]], "Se": [[10.899, 13.558, 11.206], [12.859, 12.499, 2.337], [3.065, 0.104, 5.078], [2.914, 8.064, 6.439], [0.184, 0.924, 7.741], [10.414, 14.663, 14.271], [0.142, 9.043, 9.206], [5.565, 3.68, 3.057], [6.545, 8.891, 7.433], [14.336, 8.395, 12.863], [4.871, 0.955, 8.471], [14.355, 0.122, 13.91], [11.8, 11.026, 14.283], [7.6, 13.077, 8.983], [3.288, 14.077, 9.006], [12.866, 12.124, 8.178], [12.631, 5.249, 3.02], [1.757, 5.698, 3.365], [7.226, 2.026, 6.102], [9.836, 9.998, 7.178], [8.658, 6.31, 12.328], [8.952, 8.386, 4.129], [1.304, 14.364, 2.257], [14.24, 12.172, 11.58], [12.067, 5.861, 10.223], [2.516, 4.263, 8.486], [10.502, 0.213, 1.848], [14.633, 2.883, 10.745], [3.071, 1.678, 11.495], [7.459, 13.378, 1.05], [7.461, 2.398, 0.227], [2.474, 7.738, 14.766], [11.936, 14.513, 5.614], [7.212, 0.259, 12.048], [3.073, 3.572, 6.355], [2.604, 6.908, 10.868], [5.357, 5.768, 5.925], [8.364, 5.619, 1.415], [6.219, 6.045, 9.804], [11.153, 3.21, 12.555], [2.793, 2.251, 0.424], [11.36, 9.615, 10.692], [14.731, 2.419, 4.431], [4.443, 11.006, 0.611], [5.137, 12.043, 6.14], [2.869, 10.533, 11.713], [4.072, 11.251, 4.202], [3.297, 13.737, 13.479], [11.69, 6.702, 14.211], [5.408, 7.924, 2.609], [8.592, 9.092, 0.395], [8.888, 5.269, 4.85], [14.247, 6.39, 6.409], [11.87, 3.292, 6.946], [12.426, 1.516, 2.086], [0.685, 11.236, 0.354], [8.999, 5.616, 7.18], [8.387, 11.327, 12.516], [4.551, 4.696, 13.265], [11.212, 2.187, 8.903], [1.441, 11.705, 6.959], [0.584, 9.383, 3.959], [5.765, 8.072, 13.301]], "Te": [[8.775, 1.444, 4.12], [12.265, 6.917, 4.902], [6.565, 3.537, 9.836], [8.824, 11.87, 5.749], [5.667, 11.646, 9.894], [13.785, 13.043, 4.618], [14.637, 6.237, 1.771], [12.281, 10.16, 6.665], [7.102, 9.345, 9.928], [9.533, 10.779, 3.339], [5.431, 14.364, 2.215], [0.15, 4.152, 12.987]]}}, "run_times": ["melt and quench on a learned NEP in LAMMPS, and an anneal on PET-MAD-S 1.6, 6 runs (100 atoms): 994 to 1,171 s each on 4 vCPUs (AMD EPYC).", "r²SCAN+rVV10 relaxation in VASP, 6 runs (100 atoms): 483 to 2,038 s each on 16 vCPUs (AMD EPYC, Intel Xeon).", "r²SCAN response to a field in VASP, 4 runs (100 atoms): 1,156 to 2,540 s each on 16 vCPUs (AMD EPYC, Intel Xeon).", "r²SCAN+rVV10 force constants in VASP, 4 runs (100 atoms): 408 to 561 s each on 16 vCPUs (Intel Xeon).", "r²SCAN+rVV10 elastic constants in VASP, 6 runs (100 atoms): 883 to 1,771 s each on 16 vCPUs (AMD EPYC, Intel Xeon).", "HSE06 levels in VASP, 4 runs (100 atoms): 169 to 260 s each on 16 vCPUs (AMD EPYC, Intel Xeon).", "r²SCAN optical spectrum in VASP, 4 runs (100 atoms): 390 to 1,005 s each on 16 vCPUs (AMD EPYC, Intel Xeon)."]}